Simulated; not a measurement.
{"formula": "La2Ni2O5", "space_group": "P4_2/m", "property": "large polarons", "method": {"name": "r²SCAN+U (U = 2.4 eV on Ni), by Fröhlich's model and Feynman's solution of it, from the band masses, the Born charges and the vibrations at Γ", "program": "dft", "known_error": "In our tests on six simple semiconductors and halides, the electrons' coupling lay within 20% of the value that follows from measurements in five (listed by Devreese, arXiv:cond-mat/0004497) and was half of it in CuCl (whose measured phonon we took from memory), and holes, edges of d or f bands and compounds of Pb, Bi or Po weren't tested."}, "notes": ["Masses are in electron masses, at the polar phonons' energy from each band edge, and α is the Fröhlich coupling. The model leaves out short-range forces, which can trap a carrier whatever its α.", "Here k is in the reciprocal vectors of the cell that is given.", "The remaining notes are on the crystal's structure and ground state.", "In a compound of low-spin Fe, Co or Ni without moments, the gap in r²SCAN+U can be too wide as well as too narrow."], "caution": "The crystal's structure or ground state is in some doubt; see the notes after the results.", "values": {"electron_frohlich_coupling": null, "electron_polaron_binding_meV": null, "electron_polaron_mass_m_e": null, "hole_frohlich_coupling": null, "hole_polaron_binding_meV": null, "hole_polaron_mass_m_e": null, "mean_longitudinal_polar_phonon_meV": 50}, "structure": {"cell": {"a": 6.631, "c": 5.386}, "sites": [["La", "4j", 0.1089, 0.27, 0], ["Ni", "4j", 0.4124, 0.6734, 0], ["O", "2e", 0, 0, 0.25], ["O", "8k", 0.2233, 0.5879, 0.2443]], "relaxed_in": "r²SCAN+U (U = 2.4 eV on Ni)", "starting_structure": "a guess, made by putting other elements into another crystal's structure, and relaxing or resizing it with learned potentials"}, "ground_state": {"method": "r²SCAN+U", "program": "dft", "energy_above_hull_meV_per_atom": 148, "magnetic_order": "none"}, "notes_on_the_results": {"notes": ["ε∞ is 5.59 and ε₀ is 15.5, and 1/ε∞ − 1/ε₀, as a mean over directions, is 0.115. The longitudinal polar modes that screen most lie between 23 and 74 meV. One mean stands for them only roughly.", "Electrons, at Γ: the conductivity mass is 2.8, and α uses ⟨√m⟩² = 2.8. Summed over the polar modes, α is 3.27, and with a mean phonon of 50 meV the length √(ħ/2mω) is 5.2 Å. The polaron is bound by 170 meV, and its mass is 5.8. So heavy a carrier, with so short a length, may really be a small polaron, which this model doesn't describe. None of these numbers for the electrons counts as a value, since in r²SCAN+U another valley at R, or a flat stretch of the band, lies within 0.05 eV of their edge, and the model leaves that out.", "Holes, at a point near k = (0.05, 0.23, 0.5): the conductivity mass is 7.0, and α uses ⟨√m⟩² = 29, over 2 bands. Summed over the polar modes, α is 10.55, and with a mean phonon of 50 meV the length √(ħ/2mω) is 1.6 Å. The polaron is bound by 730 meV, and its mass is 130. With the band's anisotropy, the coupling is taken to add to the polaron's mass as α = 7.30 would in a round band. The bands' mixing, which is left out, would make the polaron heavier. By direction and band, the masses run from about 12 to 120 or more, so one mass stands for them only roughly. The polaron's binding and mass are unsure, since so strongly coupled a carrier may well trap itself and hop, which a large polaron's model doesn't describe. None of these numbers for the holes counts as a value, since in some directions their band turns back short of the energy at which its mass is fitted, which can make the conductivity mass several times too light, and since in r²SCAN+U another valley at a point near k = (0, 0, 0.38), or a flat stretch of the band, lies within 0.05 eV of their edge, and the model leaves that out.", "The remaining notes are on the crystal's structure and ground state.", "Another structure of this formula, one from the Materials Project in space group Ima2, lies 72 meV per atom below the crystal.", "Another structure of this formula, one from the Materials Project in space group C2/c, lies 56 meV per atom below the crystal."]}, "run_times": {"this_property": ["r²SCAN+U DFPT Γ-point phonons, permittivity and Born charges with their ground state (18 atoms, 72 k-points, further k-points of its own for the field's response): 64 s on 16 vCPUs (AMD EPYC).", "r²SCAN+U single point with band energies, 2 runs (18 atoms, 160 k-points): 11 s (bands at 49 k-points) and 23 s (bands at 197 k-points) on 16 vCPUs (AMD EPYC).", "r²SCAN+U single point with band energies, 5 runs (18 atoms, 160 k-points): from 14 s (bands at 6 k-points) to 22 s (bands at 15 k-points) on 4 vCPUs (AMD EPYC), summing to 88 s.", "Together these used 32 vCPU-minutes."]}}